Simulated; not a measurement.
{"formula": "RbPuIrO6", "space_group": "C2/m", "property": "Mössbauer parameters", "of": {"nucleus": "193Ir"}, "method": {"name": "r²SCAN", "program": "dft", "known_error": "These runs use the DFT code's usual PAW data, as the ground state did."}, "notes": ["The hyperfine field rests on the calculated magnetic order, leaves out its orbital and dipolar parts, which can be as large, and isn't given as a value. It has hardly been tested at this nucleus, and may be several times off.", "Spin–orbit coupling is left out, which can move the gradients at and beside Pu and Ir. In our tests it moved some heavy elements' by next to nothing, and Bi's in Bi₂Se₃ by over half.", "The gradients are those of the magnetic state, whose order, uneven filling of the orbitals or slight distortion can give a site a gradient or an asymmetry that the structure's symmetry forbids.", "The gradient at Ir depends on how its open d shell is filled, which spin–orbit coupling, left out here, can change. In our tests on four salts of Fe with nearly degenerate d orbitals, the splittings were mostly 1.6 to 3 times too large.", "The remaining notes are on the crystal's structure and ground state.", "The magnetic orders were compared without spin–orbit coupling, which is strong on Ir, and can change which is lowest.", "r²SCAN+U can choose the wrong magnetic order, or give one to a crystal that really has none."], "caution": "The crystal's structure or ground state is in some doubt; see the notes after the results.", "values": {"sites": {"Ir": {"isomer_shift_mm_per_s": 0.41, "quadrupole_splitting_mm_per_s": -2.01, "Vzz_1e21_V_per_m2": -12.1, "asymmetry": 0.68, "Vzz_axis": "at 20° to its shortest bond (to O)", "contact_hyperfine_field_T": null}}}, "structure": {"cell": {"a": 13.005, "b": 7.286, "c": 7.779, "beta": 125.46}, "sites": [["Rb", "4i", 0.4095, 0, 0.6694], ["Pu", "2a", 0, 0, 0], ["Pu", "2c", 0, 0, 0.5], ["Ir", "4e", 0.25, 0.25, 0], ["O", "4i", 0.079, 0, 0.356], ["O", "4i", 0.3006, 0, 0.0353], ["O", "8j", 0.1231, 0.2047, 0.0555], ["O", "8j", 0.1268, 0.2173, 0.7084]], "relaxed_in": "r²SCAN+U (U = 1 eV on Pu)", "starting_structure": "a calculated one from the Alexandria database"}, "ground_state": {"method": "r²SCAN+U", "program": "dft", "energy_above_hull_meV_per_atom": 78, "magnetic_order": "ferrimagnetic"}, "notes_on_the_results": {"notes": ["The parameters are for atoms at rest. Velocities are for the γ ray of 73 keV. They are calculated without the U, on the structure and in the magnetic order that r²SCAN+U gave. The splitting has the sign of eQVzz, for the ground level's tabulated quadrupole moment Q of +751 mb (Stone, IAEA, INDC(NDS)-0833, 2021).", "At Ir the calculation gives a contact hyperfine field of +48.9 T, counted as positive along the crystal's net spin moment.", "By Löwdin's projections in the DFT code, Ir's d orbitals hold 6.64 electrons, and dxy + dx²−y² − (dxz + dyz)/2 − dz² is +0.04, with z along the axis of Vzz. These counts move charge from anions to cations, so they compare only between sites with like neighbours, and to about 0.03 electron. A positive imbalance makes Vzz more positive, but uneven p orbitals, which aren't counted, often outweigh it.", "The isomer shift is against Ir metal, from the density at the nucleus by a straight line that is fitted to the measured shifts of 7 sites. So few sites make the known error itself unsure, and five of them are complex ions, which we calculated in salts of our own choice.", "The remaining notes are on the crystal's structure and ground state.", "The crystal's relaxation began in space group Imma with 18 atoms in the primitive cell, and didn't keep that symmetry.", "The ground state's moments on plutonium are the spins alone, without the orbital moments that spin–orbit coupling brings. The real moments on plutonium, and their order, may be quite different, or they may vanish.", "The electrons with a U may settle in several states, and this is the lowest that a search found in this cell. An order of f orbitals can distort a crystal far more here than it really does.", "The crystal comes out as a metal with its U, which suits insulators: a U favours moments, and an order of charges or orbitals that would open a gap can be missed.", "We don't give the band gap with spin–orbit coupling, which is in doubt."]}, "run_times": {"this_property": ["r²SCAN single point with electric field gradients (18 atoms, 576 k-points, spin-polarised): 1.7 min on 16 vCPUs (Intel Xeon).", "r²SCAN single point with electric field gradients on a coarser k-mesh as a check (18 atoms, 300 k-points, spin-polarised): 73 s on 16 vCPUs (Intel Xeon).", "r²SCAN single point (18 atoms, 36 k-points, spin-polarised): 2.0 min on 4 vCPUs (Intel Xeon).", "r²SCAN single point, 2 runs (18 atoms, 300 k-points, spin-polarised): 4.7 to 4.9 min each on 16 vCPUs (Intel Xeon).", "Together these used 3.5 vCPU-hours."]}}